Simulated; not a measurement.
{"material": "amorphous Ta₀.₈Si₀.₂O₂.₄ on Ga₂AsSb", "family": "amorphous insulators on silicon, germanium and other cubic channels", "design": {"channel": "Ga2AsSb", "host": "Ta", "guest": "Si", "share": 0.2, "nitrogen": 0}, "what": "band alignment of amorphous Ta₀.₈Si₀.₂O₂.₄ and Ga₂AsSb(001), as the mean of 10 stacks", "method": "A stack is periodic, with two abrupt interfaces on Ga₂AsSb(001), and has no native oxide, interlayer, hydrogen or fixed charge. Both of the channel's faces end in Ga. The insulator has just enough extra anions to take the electrons of the faces' cut bonds. The channel is an unstrained, ordered cell of eight atoms, and not a random alloy. The insulator was melted and quenched between the faces by the learned potential PET-MAD, with every mass set to 25 u, under restraints that keep the channel whole, its back bonds free of anions, the anions apart and the film unpolarised. Then r²SCAN relaxed it for up to about eight steps at one k-point, with the channel's inner planes held, and lined up the two sides by the potentials at their atoms. The insulator's edges are medians over 6 cells of the glass alone, which PET-MAD quenched and r²SCAN relaxed. They are from PBE0 with 1/ε∞ of exact exchange, in one snapshot of PET-MAD's zero-point and 300 K vibrations. The channel's edges are HSE06's at r²SCAN's lattice, with the valence edge raised as spin–orbit coupling raises r²SCAN's. The code is our DFT code, but for the channel's lattice and spin–orbit shift and the glass's ε∞, which are VASP's. The optical permittivity is from r²SCAN in VASP.", "check_against_measurements": {"summary": "This method failed its check, against internal photoemission from one group on 12 channels and photoemission from seven groups on silicon. Between channels, a change in the insulator's conduction edge over the channel's valence edge was 0.68 eV off (root mean square), where 0.5 was allowed and predicting no change gives 0.70. A change of insulator was 0.69 eV off for electrons, against 0.64, and 0.87 for holes, against 0.92. Without silica, both were about twice as far off as predicting no change. Against internal photoemission, the conduction edges of insulators other than silica lay 0.5 eV too low on silicon, on average, and 0.5 eV too high on germanium. Barriers for holes were 0.7 eV too high on average, and Al₂O₃'s and HfO₂'s on silicon 0.9 to 2.3 eV too high. Nine of the alloy channels weren't compared, SiGe among them. The channel's gap, which the barrier for electrons subtracts, is unchecked, as are the density, the permittivity and the bonds.", "properties": {}}, "caveats": ["The potential feels no long-range field, and it sets where the ions near the interface end up, and so the interface's dipole. Melting eight pairs again in r²SCAN moved their mean barriers by up to 0.7 eV, and the standard errors leave that out.", "A stack has a gap if r²SCAN gives it over 0.3 eV at its one k-point. The others are averaged in, and the mean is unsound if they are the majority.", "By our own rule, a cell is partly crystallised if its cations' strongest Bragg peak is over half a perfect crystal's. Glassy ones have 0.15 to 0.4 of it, and some lie between.", "The hybrid's gaps of these glasses can miss those of real films by about 2 eV either way. Silica's is 9.9 eV against a measured 8.9 (Afanas'ev and Stesmans, 2000)."], "percent_of_stacks_with_a_gap": 100.0, "channel_gap_ev": 0.405, "values": {"electron_barrier_ev": 1.626, "hole_barrier_ev": 4.023, "insulator_gap_ev": 6.054, "density_g_cm3": 5.879, "optical_permittivity": 3.492}, "standard_errors_of_sampling": {"electron_barrier_ev": 0.121, "hole_barrier_ev": 0.089, "insulator_gap_ev": 0.09, "density_g_cm3": 0.1, "optical_permittivity": 0.065}, "standard_deviation_between_stacks_ev": 0.261, "with_the_glass_edges_from": {"r2scan": {"electron_barrier_ev": 0.859, "hole_barrier_ev": 2.852}, "hse06": {"electron_barrier_ev": 1.21, "hole_barrier_ev": 3.562}, "dielectric_dependent_pbe0_at_rest": {"electron_barrier_ev": 1.68, "hole_barrier_ev": 4.165}}, "partly_crystallised_but_counted_with_the_rest": {"stacks": "0 of 10", "cells_of_the_glass": "0 of 6"}, "definitions": "The barrier for holes is the channel's valence edge less the insulator's, and that for electrons is the insulator's conduction edge less the channel's. By our own rule, the glass's valence edge passes over one filled level for every 20 anions, which in oxides usually puts it 0.2 to 0.7 eV under the highest, and with nitrogen can put it further. Its conduction edge passes over up to as many empty levels that are spread over fewer than ten atoms.", "run_times": ["r²SCAN and HSE06 on the channel's crystal in our DFT code (8 atoms): 91 s on 16 vCPUs (AMD EPYC).", "melt, quench and vibrations of the glass with PET-MAD, 6 runs (102 atoms): 1,055 to 2,287 s each on 4 vCPUs (AMD EPYC, Intel Xeon).", "r²SCAN relaxation of the glass in our DFT code, 6 runs (102 atoms): 179 to 364 s each on 16 vCPUs (AMD EPYC, Intel Xeon).", "levels of the glass in our DFT code, once with HSE06 and twice with dielectric-dependent PBE0, 6 runs (102 atoms): 189 to 661 s each on 16 vCPUs (AMD EPYC, Intel Xeon).", "melt and quench of the insulator on the channel with PET-MAD, 10 runs (236 atoms): 556 to 1,255 s each on 16 vCPUs (AMD EPYC, Intel Xeon).", "r²SCAN relaxation of the stack in our DFT code, 10 runs (236 atoms): 206 to 521 s each on 16 vCPUs (AMD EPYC, Intel Xeon)."]}